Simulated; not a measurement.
{"property": "XPS core-level shifts at a defect", "host": "silicon", "formula": "Si", "space_group": "Fd-3m", "defect": "an interstitial H next to an interstitial H", "symbol": "H_i–H_i(0)", "charge": 0, "series": ["Core-level shifts of the host's atoms around an interstitial guest next to an interstitial H in silicon"], "method": "Every value is calculated by DFT, and not measured, in the plane-wave PAW program VASP 6.6.1. The cell has 216 sites, on a lattice from r²SCAN in our DFT code, with one mean-value k-point, a cutoff of 320 eV and the PAW files H and Si_GW. The start is the lowest state of this charge in an earlier search of many sites, shapes and spins, in r²SCAN and HSE06. Its relaxation is in the meta-GGA r²SCAN, as a closed shell. That state's bonds, charges and core levels are used to choose at most three atoms, within 5.5 Å of the defect. On that structure, r²SCAN, the screened hybrid HSE06 and the GGA PBEsol give each one's binding energy as the difference of two total energies (ΔSCF), without and with a whole core hole. Its electron leaves the cell, the valence electrons relax, and the atoms and the other core electrons are held. The hole has no spin, and there is no spin–orbit coupling. Such an energy holds a constant of the PAW file, so only its shift is given, from a reference in the same supercell. Our own code aligns each cell with the perfect one by its far atoms' core levels, and takes out the potential of a charged defect's images, as Kumagai and Oba's point charges (Phys. Rev. B 89, 195205) in the crystal's calculated static permittivity. The warm-ups start from neutral atoms' density, which in a charged cell draws a harmless warning from VASP's mixer (BRMIX).", "definitions": "A positive shift is to a higher binding energy. It's that between two peaks of one sample, with one Fermi level, in the limit of few defects. A defect that moves the Fermi level also moves all the peaks together, which isn't counted. A charged defect's own potential is counted, with no screening by free carriers or by a nearby defect of the other sign. The initial-state part is from the Kohn–Sham core level in the ground state, and the screening part is the rest, which is negative where the electrons screen the hole better than at the reference. The final state is the one that an SCF with a closed shell reached, and there are no satellites, widths or intensities. Few atoms lie beside a dilute defect, so a shift doesn't show that its peak could be seen. A small v is a vacancy.", "lab_check": "This method missed its lab check, whose mark was a mean miss of 25%. On 36 shifts of a host's atom with one or two known bonds changed, r²SCAN's mean miss was 0.63 eV, or 56% of the measured shifts' mean size (59% in HSE06 and 52% in PBEsol). Of the 34 that were measured at 0.3 eV or more, it gave 33 the right sign and 1 almost no shift, but it gave the smaller shift of Si–H in silicon the wrong sign. All are lines of O, C, Si, Ge or As, so no metal's line was checked, and none was measured at a lone defect in a bulk crystal. They are of the same bond at a surface, at an interface or in a film, where its strain, screening and charge differ. Our shift was too large in 13 of the 14 where our defect was charged (mostly O–H), and too small in 15 of the 22 where it was neutral. On 6 shifts between two forms of a guest, mostly in heavily doped or implanted samples, r²SCAN's mean miss was 2.55 eV (89%), with every sign right. Most of that miss is from two shifts in SiO₂ between forms of opposite charge, which it made about 2.5 times too large.", "known_error": "In our tests in r²SCAN, a cell about twice as large moved 35 shifts at 16 charged defects by a mean 0.02 eV (1.5% of their mean size) and at most 0.08, and 12 shifts at 6 neutral ones by a mean 0.04 eV (6%) and at most 0.15, at a deep defect in silicon. A cutoff of 600 eV with harder PAW files for the light elements moved 20 shifts by a mean 0.01 eV (0.7%). Like atoms' core levels in the perfect cells differ by up to 0.04 eV, and mostly by under 0.01, so a shift of under 0.1 eV means little. Searching 61 defects again, with three times the random moves, found a lower state at 7 of their 183 stable charges (4%).", "notes": ["H has no core level.", "With one k-point, atoms that should be alike beside a deep defect in silicon can differ in their places and shifts, and the most shifted of them is the one given. ", "In our tests on a few gas molecules, the frozen core of this PAW file for Si made Si 2p shifts about 10% larger than all-electron ΔSCF's in PySCF with bonds to F or Cl, and about 20% with bonds to O."], "lines": [{"line": "Si 2p", "atom": "Si3", "which": "of the Si at and around the defect, the one with the largest initial-state shift, which is on or near a site of its own, 2.2 Å from the nearest part of the defect", "neighbours_in_r²SCAN": "4 Si at 2.35 to 2.39 Å", "against": "the line of Si in the perfect crystal", "shift_eV": {"r²SCAN": 0.05, "HSE06": 0.06, "PBEsol": 0.05}, "agreement_between_methods": "The three methods agree that it's within 0.1 eV of zero. They span 0.01 eV.", "parts_in_r²SCAN_eV": {"initial_state": 0.07, "screening": -0.02}, "alignment_and_images_included_in_r²SCAN_eV": 0.01, "reference_sites_in_r²SCAN": [{"neighbours": "4 Si at 2.36 Å"}]}], "structure_in_r²SCAN": {"shape": "One H lies between the sites, with 1 H at 0.77 Å and 3 Si at 2.17 to 2.36 Å. One H lies between the sites, with 1 H at 0.77 Å and 4 Si at 2.19 to 2.61 Å. Those two atoms are 0.77 Å apart.", "largest_force_eV_per_Å": 0.03, "triplet_above_the_closed_shell_at_this_structure_and_k_point_eV": 1.09, "nearest_and_most_shifted_atoms": {"columns": "atom, x, y and z (Å from the defect's middle), and initial-state shift (eV; Si 2p) from its own site in the perfect crystal, or for one of the defect's own atoms from its reference", "rows": ["H1 0.382 -0.029 0.023 –", "H2 -0.382 0.029 -0.023 –", "Si3 1.381 -1.388 1.390 +0.07", "Si4 -1.374 1.385 1.389 +0.07", "Si5 -1.374 -1.387 -1.383 +0.07", "Si6 1.380 1.385 -1.383 +0.07", "Si7 -2.737 -0.001 0.003 +0.06", "Si8 2.743 0.000 0.002 +0.06", "Si9 0.003 -2.742 0.002 +0.00", "Si10 0.004 2.742 0.002 -0.01", "Si11 0.004 -0.001 -2.740 -0.01", "Si12 0.003 0.000 2.744 +0.00", "Si13 -4.086 1.364 -1.362 +0.01", "Si14 4.091 -1.366 -1.361 +0.01", "Si15 4.091 1.364 1.368 +0.01", "Si16 -4.086 -1.366 1.368 +0.01", "Si17 -2.735 -2.738 -2.737 -0.05", "Si18 2.741 2.737 -2.735 -0.05"]}, "primitive_cell_Å": ["0.0000 2.7221 -2.7221", "-2.7221 -2.7221 0.0000", "0.0000 2.7221 2.7221"], "supercell_matrix": [[-3, -6, -3], [-3, 0, 3], [-3, 0, -3]], "nearest_image_Å": 16.3}, "run_times": ["r²SCAN relaxation in VASP, with core levels and a triplet's single point (218 atoms): 763 s on 16 vCPUs (AMD EPYC).", "r²SCAN relaxation of the perfect cell in VASP, with core levels and Bader charges (216 atoms): 466 s on 16 vCPUs (AMD EPYC).", "r²SCAN single points without a core hole and with each, in VASP, from a semilocal warm-up, 2 runs (216 to 218 atoms): 402 to 488 s each on 16 vCPUs (Intel Xeon).", "HSE06 single point without a core hole, in VASP, from a semilocal warm-up, 2 runs (216 to 218 atoms): 1,103 to 1,251 s each on 16 vCPUs (AMD EPYC).", "HSE06 single point with a core hole, in VASP, from a semilocal warm-up, 2 runs (216 to 218 atoms): 870 to 1,178 s each on 16 vCPUs (AMD EPYC).", "PBEsol single points without a core hole and with each, in VASP, from a semilocal warm-up, 2 runs (216 to 218 atoms): 224 to 297 s each on 16 vCPUs (AMD EPYC, Intel Xeon).", "PBEsol single point without a core hole, in VASP, from a semilocal warm-up (216 atoms): 156 s on 16 vCPUs (AMD EPYC).", "r²SCAN single point in VASP, and its Bader charges in critic2 (216 atoms): 447 s on 16 vCPUs (Intel Xeon)."]}